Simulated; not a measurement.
{"formula": "AgO", "space_group": "I4_1/a", "property": "Bader charges", "method": {"name": "r²SCAN, with Bader's analysis of the density", "program": "our DFT code", "known_error": "In our tests on over 100 crystals, our DFT code's and VASP's mean charges of an element differed by 0.01 e in the median, and by about 0.3 e at most, in perchlorates, where our DFT code's match a calculation with all the electrons."}, "notes": ["Sites are numbered by element in the order of the structure's list, and are given only where an element's atoms differ by 0.05 e or more.", "A Bader charge is not an oxidation state: in a salt it's usually smaller, and in an alloy it also counts how the atoms share the space.", "Our own script averages the atoms' charges, and gives any maximum of the density on a bond between two like atoms of a non-metal or metalloid to those atoms."], "caution": "The crystal's structure or ground state is in some doubt; see the notes after the results.", "structure": {"origin_choice": 2, "cell": {"a": 6.829, "c": 9.225}, "sites": [["Ag", "8c", 0, 0, 0], ["Ag", "8d", 0, 0, 0.5], ["O", "16f", 0.0836, 0.009, 0.2112]], "relaxed_in": "r²SCAN", "starting_structure": "a measured one from the Crystallography Open Database"}, "values": {"mean_charges_e": {"Ag": 0.91, "O": -0.91}, "charges_of_unlike_sites_e": {"Ag1": 1.13, "Ag2": 0.69}, "mean_basin_volumes_Å3": {"Ag": 15.9, "O": 11.0}}, "ground_state": {"method": "r²SCAN", "program": "our DFT code", "energy_above_hull_meV_per_atom": 0, "magnetic_order": "none"}, "notes_on_the_results": {"notes": ["The remaining notes are on the crystal's structure and ground state.", "In r²SCAN, a gap as narrow as this crystal's is often half the real one, or less."]}, "run_times": {"this_property": ["Our DFT code, r²SCAN single point with Bader charges (16 atoms, 192 k-points): 18 s on 4 vCPUs (AMD EPYC)."]}}